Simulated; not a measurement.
{"material": "amorphous SrO on Si", "family": "amorphous insulators on silicon, germanium and other cubic channels", "design": {"channel": "Si", "host": "Sr", "guest": null, "share": 0.1, "nitrogen": 0}, "what": "one periodic stack of amorphous SrO and Si(001), with two interfaces", "formula": "Sr55O71Si88", "method": "A stack is periodic, with two abrupt interfaces on Si(001), and has no native oxide, interlayer, hydrogen or fixed charge. The insulator has just enough extra anions to take the electrons of the faces' cut bonds. The insulator was melted and quenched between the faces by the learned potential PET-MAD, with every mass set to 25 u, under restraints that keep the channel whole, its back bonds free of anions, the anions apart and the film unpolarised. Then r²SCAN relaxed it for up to about eight steps at one k-point, with the channel's inner planes held, and lined up the two sides by the potentials at their atoms. The insulator's edges are medians over 6 cells of the glass alone, which PET-MAD quenched and r²SCAN relaxed. They are from PBE0 with 1/ε∞ of exact exchange, in one snapshot of PET-MAD's zero-point and 300 K vibrations. The channel's edges are HSE06's at r²SCAN's lattice, with the valence edge raised as spin–orbit coupling raises r²SCAN's. The code is our DFT code, but for the channel's lattice and spin–orbit shift and the glass's ε∞, which are VASP's.", "check_against_measurements": {"summary": "This method failed its check, against internal photoemission from one group on 12 channels and photoemission from seven groups on silicon. Between channels, a change in the insulator's conduction edge over the channel's valence edge was 0.68 eV off (root mean square), where 0.5 was allowed and predicting no change gives 0.70. A change of insulator was 0.69 eV off for electrons, against 0.64, and 0.87 for holes, against 0.92. Without silica, both were about twice as far off as predicting no change. Against internal photoemission, the conduction edges of insulators other than silica lay 0.5 eV too low on silicon, on average, and 0.5 eV too high on germanium. Barriers for holes were 0.7 eV too high on average, and Al₂O₃'s and HfO₂'s on silicon 0.9 to 2.3 eV too high. Nine of the alloy channels weren't compared, SiGe among them. The channel's gap, which the barrier for electrons subtracts, is unchecked, as are the density, the permittivity and the bonds.", "properties": {}}, "caveats": ["The potential feels no long-range field, and it sets where the ions near the interface end up, and so the interface's dipole. Melting eight pairs again in r²SCAN moved their mean barriers by up to 0.7 eV, and the standard errors leave that out.", "A stack has a gap if r²SCAN gives it over 0.3 eV at its one k-point. The others are averaged in, and the mean is unsound if they are the majority.", "By our own rule, a cell is partly crystallised if its cations' strongest Bragg peak is over half a perfect crystal's. Glassy ones have 0.15 to 0.4 of it, and some lie between.", "The hybrid's gaps of these glasses can miss those of real films by about 2 eV either way. Silica's is 9.9 eV against a measured 8.9 (Afanas'ev and Stesmans, 2000)."], "this_stack": {"electron_barrier_ev": 0.595, "hole_barrier_ev": 2.413, "r2scan_gap_at_one_k_point_ev": 0.579}, "mean_of_all_stacks": {"electron_barrier_ev": 0.735, "hole_barrier_ev": 2.273, "percent_with_a_gap": 80.0}, "partly_crystallised": false, "strongest_bragg_peak_of_the_cations": 0.197, "mean_atom_of_the_channel_faces": {"bonds_to_insulator_anions": 2.062, "bonds_to_insulator_cations": 0.0, "bonds_along_the_face": 0.0, "share_with_under_four_bonds": 0.0}, "largest_force_left_ev_angstrom": 0.261, "quench_ps": 14.1, "structure_from_learned_potential": {"lattice_angstrom": [[10.88, 0.0, 0.0], [0.0, 10.88, 0.0], [0.0, 0.0, 36.422]], "sites_fractional": [["Si", 0.9808, 0.9721, 0.3773], ["Si", 0.2785, 0.2694, 0.3713], ["Si", 0.006, 0.5377, 0.373], ["Si", 0.234, 0.6975, 0.3877], ["Si", 0.5135, 0.0214, 0.3702], ["Si", 0.7265, 0.2269, 0.3714], ["Si", 0.414, 0.5019, 0.3929], ["Si", 0.7679, 0.7665, 0.3729], ["Si", 0.1287, 0.3878, 0.3381], ["Si", 0.3762, 0.1286, 0.3327], ["Si", 0.1362, 0.8682, 0.3417], ["Si", 0.3764, 0.6267, 0.3402], ["Si", 0.6192, 0.3869, 0.3403], ["Si", 0.879, 0.1195, 0.3373], ["Si", 0.6254, 0.8754, 0.3363], ["Si", 0.8699, 0.6303, 0.333], ["Si", 0.003, 0.253, 0.3007], ["Si", 0.245, 0.9974, 0.2997], ["Si", 0.0063, 0.757, 0.2997], ["Si", 0.2537, 0.5055, 0.2994], ["Si", 0.5074, 0.2583, 0.2991], ["Si", 0.7516, 0.0005, 0.2986], ["Si", 0.4998, 0.7487, 0.3001], ["Si", 0.7461, 0.4956, 0.2991], ["Si", 0.125, 0.125, 0.2614], ["Si", 0.375, 0.375, 0.2614], ["Si", 0.125, 0.625, 0.2614], ["Si", 0.375, 0.875, 0.2614], ["Si", 0.625, 0.125, 0.2614], ["Si", 0.875, 0.375, 0.2614], ["Si", 0.625, 0.625, 0.2614], ["Si", 0.875, 0.875, 0.2614], ["Si", 0.0, 0.0, 0.224], ["Si", 0.25, 0.25, 0.224], ["Si", 0.0, 0.5, 0.224], ["Si", 0.25, 0.75, 0.224], ["Si", 0.5, 0.0, 0.224], ["Si", 0.75, 0.25, 0.224], ["Si", 0.5, 0.5, 0.224], ["Si", 0.75, 0.75, 0.224], ["Si", 0.125, 0.375, 0.1867], ["Si", 0.375, 0.125, 0.1867], ["Si", 0.125, 0.875, 0.1867], ["Si", 0.375, 0.625, 0.1867], ["Si", 0.625, 0.375, 0.1867], ["Si", 0.875, 0.125, 0.1867], ["Si", 0.625, 0.875, 0.1867], ["Si", 0.875, 0.625, 0.1867], ["Si", 0.0, 0.25, 0.1494], ["Si", 0.25, 0.0, 0.1494], ["Si", 0.0, 0.75, 0.1494], ["Si", 0.25, 0.5, 0.1494], ["Si", 0.5, 0.25, 0.1494], ["Si", 0.75, 0.0, 0.1494], ["Si", 0.5, 0.75, 0.1494], ["Si", 0.75, 0.5, 0.1494], ["Si", 0.125, 0.125, 0.112], ["Si", 0.375, 0.375, 0.112], ["Si", 0.125, 0.625, 0.112], ["Si", 0.375, 0.875, 0.112], ["Si", 0.625, 0.125, 0.112], ["Si", 0.875, 0.375, 0.112], ["Si", 0.625, 0.625, 0.112], ["Si", 0.875, 0.875, 0.112], ["Si", 0.0004, 0.9993, 0.0732], ["Si", 0.2567, 0.2468, 0.0753], ["Si", 0.9986, 0.4987, 0.0756], ["Si", 0.2494, 0.7537, 0.0728], ["Si", 0.501, 0.9968, 0.0743], ["Si", 0.7532, 0.2511, 0.0746], ["Si", 0.4983, 0.5001, 0.074], ["Si", 0.7508, 0.7515, 0.0751], ["Si", 0.1338, 0.3782, 0.0408], ["Si", 0.3803, 0.1227, 0.0365], ["Si", 0.1271, 0.8812, 0.0331], ["Si", 0.3766, 0.6274, 0.0355], ["Si", 0.6297, 0.3772, 0.0377], ["Si", 0.8776, 0.1289, 0.0359], ["Si", 0.6305, 0.8767, 0.0365], ["Si", 0.8703, 0.6209, 0.0386], ["Si", 0.0305, 0.242, 0.0032], ["Si", 0.2402, 0.0291, 0.9951], ["Si", 0.008, 0.7284, 0.0019], ["Si", 0.2278, 0.5199, 0.0006], ["Si", 0.5256, 0.2336, 0.0021], ["Si", 0.7344, 0.0217, 0.9982], ["Si", 0.5216, 0.736, 1.0], ["Si", 0.7303, 0.5176, 0.9982], ["O", 0.2071, 0.0608, 0.8013], ["Sr", 0.3801, 0.8325, 0.6126], ["O", 0.129, 0.1346, 0.9882], ["O", 0.8272, 0.7957, 0.8731], ["O", 0.4851, 0.9735, 0.8726], ["Sr", 0.3582, 0.6496, 0.689], ["O", 0.4273, 0.6345, 0.5704], ["Sr", 0.5869, 0.3463, 0.8471], ["O", 0.9254, 0.2723, 0.6496], ["O", 0.6456, 0.1236, 0.6932], ["Sr", 0.2716, 0.3482, 0.4618], ["O", 0.2692, 0.5382, 0.4999], ["O", 0.252, 0.4687, 0.9598], ["O", 0.611, 0.9475, 0.7911], ["Sr", 0.5026, 0.9488, 0.6989], ["Sr", 0.8735, 0.13, 0.5985], ["Sr", 0.7117, 0.3306, 0.6824], ["O", 0.3614, 0.1478, 0.4769], ["O", 0.5403, 0.7688, 0.4915], ["Sr", 0.1505, 0.5803, 0.7651], ["O", 0.0809, 0.4449, 0.8855], ["O", 0.0606, 0.401, 0.7978], ["Sr", 0.8825, 0.0764, 0.6914], ["Sr", 0.8309, 0.8527, 0.4576], ["Sr", 0.4277, 0.4019, 0.7474], ["O", 0.3889, 0.3515, 0.3923], ["Sr", 0.0587, 0.9848, 0.8432], ["Sr", 0.6051, 0.5794, 0.6117], ["Sr", 0.0431, 0.1867, 0.77], ["O", 0.1166, 0.6231, 0.994], ["Sr", 0.7255, 0.4778, 0.4236], ["O", 0.4687, 0.2912, 0.9656], ["Sr", 0.1815, 0.2716, 0.9236], ["Sr", 0.9976, 0.521, 0.9419], ["Sr", 0.6962, 0.1432, 0.7635], ["O", 0.0412, 0.5351, 0.5694], ["O", 0.3711, 0.8083, 0.7376], ["O", 0.7731, 0.2594, 0.4133], ["Sr", 0.9369, 0.3107, 0.851], ["O", 0.5078, 0.5332, 0.4258], ["O", 0.7366, 0.5492, 0.5552], ["O", 0.3826, 0.0239, 0.6485], ["O", 0.1441, 0.8276, 0.887], ["O", 0.6711, 0.0321, 0.5903], ["Sr", 0.9081, 0.7035, 0.5632], ["O", 0.545, 0.642, 0.8926], ["Sr", 0.4609, 0.4834, 0.9317], ["Sr", 0.8314, 0.8473, 0.7717], ["Sr", 0.7132, 0.7654, 0.9328], ["O", 0.8639, 0.2773, 0.7363], ["Sr", 0.591, 0.9456, 0.5322], ["O", 0.6185, 0.1245, 0.3821], ["Sr", 0.8802, 0.4389, 0.6063], ["O", 0.6832, 0.1943, 0.8853], ["Sr", 0.0011, 0.263, 0.4108], ["O", 0.7804, 0.4507, 0.8366], ["O", 0.4627, 0.9807, 0.4104], ["O", 0.0146, 0.0238, 0.4182], ["O", 0.818, 0.6674, 0.6286], ["O", 0.3861, 0.3176, 0.8857], ["O", 0.7155, 0.0315, 0.4832], ["O", 0.3547, 0.5461, 0.7966], ["Sr", 0.5022, 0.765, 0.428], ["Sr", 0.3706, 0.8217, 0.9041], ["O", 0.0449, 0.7742, 0.7948], ["O", 0.5254, 0.2497, 0.7915], ["Sr", 0.1805, 0.9056, 0.7551], ["O", 0.6619, 0.3578, 0.6177], ["O", 0.278, 0.9971, 0.9534], ["O", 0.2081, 0.7818, 0.6571], ["O", 0.6308, 0.1308, 0.9862], ["Sr", 0.8435, 0.4741, 0.7712], ["Sr", 0.0223, 0.6836, 0.8555], ["Sr", 0.7115, 0.6548, 0.7043], ["O", 0.8631, 0.2737, 0.5497], ["Sr", 0.2683, 0.4774, 0.5627], ["O", 0.8703, 0.8703, 0.3874], ["O", 0.9346, 0.6971, 0.4936], ["O", 0.9494, 0.4834, 0.4108], ["Sr", 0.4244, 0.0639, 0.8144], ["O", 0.7183, 0.7147, 0.4123], ["O", 0.0856, 0.6578, 0.3886], ["Sr", 0.166, 0.0022, 0.6572], ["O", 0.6937, 0.3743, 0.4856], ["O", 0.0467, 0.3288, 0.4727], ["Sr", 0.2516, 0.4131, 0.8391], ["Sr", 0.7125, 0.9955, 0.8518], ["Sr", 0.4918, 0.7349, 0.7849], ["O", 0.7026, 0.6637, 0.7757], ["Sr", 0.9213, 0.4605, 0.516], ["O", 0.7912, 0.9809, 0.9589], ["Sr", 0.4899, 0.1361, 0.916], ["Sr", 0.8528, 0.202, 0.4876], ["Sr", 0.3399, 0.747, 0.5189], ["O", 0.624, 0.6249, 0.9879], ["O", 0.9461, 0.7474, 0.9617], ["O", 0.9346, 0.567, 0.714], ["Sr", 0.8207, 0.2052, 0.9348], ["O", 0.4127, 0.2827, 0.5662], ["O", 0.5652, 0.4899, 0.7043], ["O", 0.4878, 0.7957, 0.9614], ["Sr", 0.2989, 0.1284, 0.538], ["O", 0.0093, 0.1326, 0.8975], ["O", 0.2617, 0.78, 0.4246], ["Sr", 0.5181, 0.1684, 0.6215], ["O", 0.8823, 0.0737, 0.8065], ["O", 0.5426, 0.7622, 0.6569], ["O", 0.2403, 0.4747, 0.7149], ["Sr", 0.1002, 0.6036, 0.4581], ["O", 0.2756, 0.5519, 0.4076], ["O", 0.9948, 0.3119, 0.9657], ["O", 0.3751, 0.9355, 0.5519], ["O", 0.78, 0.4727, 0.9589], ["O", 0.0872, 0.0569, 0.7166], ["O", 0.8085, 0.8617, 0.7055], ["Sr", 0.0404, 0.3821, 0.6967], ["Sr", 0.7324, 0.8763, 0.6379], ["Sr", 0.2496, 0.0111, 0.4309], ["O", 0.9489, 0.9573, 0.6352], ["Sr", 0.5783, 0.5653, 0.5096], ["O", 0.2123, 0.2096, 0.4067], ["Sr", 0.6953, 0.646, 0.8447], ["Sr", 0.5675, 0.1582, 0.4495], ["Sr", 0.0399, 0.9388, 0.9339], ["Sr", 0.9884, 0.7401, 0.6687], ["Sr", 0.6428, 0.3182, 0.5524]]}, "structure_after_r2scan": {"lattice_angstrom": [[10.88, 0.0, 0.0], [0.0, 10.88, 0.0], [0.0, 0.0, 36.422]], "sites_fractional": [["Si", 0.9734, 0.9762, 0.376], ["Si", 0.2836, 0.2688, 0.3722], ["Si", 0.0106, 0.5314, 0.3716], ["Si", 0.2181, 0.7427, 0.3747], ["Si", 0.5151, 0.0231, 0.369], ["Si", 0.7271, 0.2296, 0.3695], ["Si", 0.3905, 0.4944, 0.3988], ["Si", 0.7654, 0.766, 0.3721], ["Si", 0.1313, 0.3822, 0.3382], ["Si", 0.3767, 0.1294, 0.3322], ["Si", 0.1205, 0.8834, 0.3365], ["Si", 0.3668, 0.6207, 0.3436], ["Si", 0.6205, 0.3891, 0.3387], ["Si", 0.8754, 0.1206, 0.3364], ["Si", 0.6234, 0.8735, 0.3356], ["Si", 0.8685, 0.6255, 0.3332], ["Si", 0.0036, 0.2517, 0.3004], ["Si", 0.2484, 0.0013, 0.2982], ["Si", 0.0002, 0.7522, 0.2984], ["Si", 0.2528, 0.5042, 0.2996], ["Si", 0.5082, 0.2591, 0.2986], ["Si", 0.7498, 0.9986, 0.2981], ["Si", 0.495, 0.7421, 0.3014], ["Si", 0.7468, 0.4945, 0.2979], ["Si", 0.125, 0.125, 0.2614], ["Si", 0.375, 0.375, 0.2614], ["Si", 0.125, 0.625, 0.2614], ["Si", 0.375, 0.875, 0.2614], ["Si", 0.625, 0.125, 0.2614], ["Si", 0.875, 0.375, 0.2614], ["Si", 0.625, 0.625, 0.2614], ["Si", 0.875, 0.875, 0.2614], ["Si", 0.0, 0.0, 0.224], ["Si", 0.25, 0.25, 0.224], ["Si", 0.0, 0.5, 0.224], ["Si", 0.25, 0.75, 0.224], ["Si", 0.5, 0.0, 0.224], ["Si", 0.75, 0.25, 0.224], ["Si", 0.5, 0.5, 0.224], ["Si", 0.75, 0.75, 0.224], ["Si", 0.125, 0.375, 0.1867], ["Si", 0.375, 0.125, 0.1867], ["Si", 0.125, 0.875, 0.1867], ["Si", 0.375, 0.625, 0.1867], ["Si", 0.625, 0.375, 0.1867], ["Si", 0.875, 0.125, 0.1867], ["Si", 0.625, 0.875, 0.1867], ["Si", 0.875, 0.625, 0.1867], ["Si", 0.0, 0.25, 0.1494], ["Si", 0.25, 0.0, 0.1494], ["Si", 0.0, 0.75, 0.1494], ["Si", 0.25, 0.5, 0.1494], ["Si", 0.5, 0.25, 0.1494], ["Si", 0.75, 0.0, 0.1494], ["Si", 0.5, 0.75, 0.1494], ["Si", 0.75, 0.5, 0.1494], ["Si", 0.125, 0.125, 0.112], ["Si", 0.375, 0.375, 0.112], ["Si", 0.125, 0.625, 0.112], ["Si", 0.375, 0.875, 0.112], ["Si", 0.625, 0.125, 0.112], ["Si", 0.875, 0.375, 0.112], ["Si", 0.625, 0.625, 0.112], ["Si", 0.875, 0.875, 0.112], ["Si", 0.0006, 0.9994, 0.0737], ["Si", 0.2554, 0.2473, 0.0752], ["Si", 0.9982, 0.4988, 0.0757], ["Si", 0.2499, 0.7525, 0.0726], ["Si", 0.5008, 0.9966, 0.074], ["Si", 0.752, 0.252, 0.075], ["Si", 0.4985, 0.5007, 0.0737], ["Si", 0.7504, 0.7504, 0.0745], ["Si", 0.13, 0.3765, 0.0405], ["Si", 0.3789, 0.1232, 0.0364], ["Si", 0.1268, 0.8817, 0.0336], ["Si", 0.3755, 0.6255, 0.0344], ["Si", 0.6283, 0.376, 0.0374], ["Si", 0.876, 0.1283, 0.0372], ["Si", 0.6275, 0.8737, 0.0358], ["Si", 0.8702, 0.6188, 0.038], ["Si", 0.0245, 0.2396, 0.0032], ["Si", 0.2367, 0.0299, 0.9956], ["Si", 0.0097, 0.7292, 0.0025], ["Si", 0.2238, 0.5171, 0.0005], ["Si", 0.5246, 0.232, 0.0015], ["Si", 0.7342, 0.0222, 0.9997], ["Si", 0.5208, 0.7323, 0.9977], ["Si", 0.729, 0.5147, 0.9973], ["O", 0.1777, 0.0521, 0.8001], ["Sr", 0.3456, 0.8344, 0.6135], ["O", 0.1252, 0.1347, 0.9875], ["O", 0.8003, 0.7897, 0.8747], ["O", 0.4637, 0.9622, 0.8713], ["Sr", 0.3251, 0.6479, 0.6888], ["O", 0.3908, 0.6376, 0.5755], ["Sr", 0.5638, 0.3369, 0.8483], ["O", 0.8928, 0.2726, 0.6494], ["O", 0.6183, 0.1169, 0.6905], ["Sr", 0.2602, 0.345, 0.4685], ["O", 0.2336, 0.5357, 0.5029], ["O", 0.2418, 0.4619, 0.9595], ["O", 0.5787, 0.9454, 0.79], ["Sr", 0.4641, 0.9497, 0.6988], ["Sr", 0.8263, 0.1354, 0.5995], ["Sr", 0.6826, 0.329, 0.6821], ["O", 0.3676, 0.1326, 0.4809], ["O", 0.5073, 0.7701, 0.4907], ["Sr", 0.1215, 0.5741, 0.765], ["O", 0.0626, 0.4554, 0.8851], ["O", 0.0359, 0.3973, 0.7984], ["Sr", 0.8518, 0.0723, 0.6915], ["Sr", 0.8198, 0.8542, 0.4573], ["Sr", 0.3952, 0.3976, 0.7464], ["O", 0.4068, 0.3454, 0.388], ["Sr", 0.0312, 0.9807, 0.8428], ["Sr", 0.5747, 0.5791, 0.6113], ["Sr", 0.013, 0.1812, 0.7705], ["O", 0.1193, 0.6266, 0.993], ["Sr", 0.72, 0.4794, 0.4208], ["O", 0.4692, 0.2852, 0.9642], ["Sr", 0.1675, 0.2657, 0.9229], ["Sr", 0.9932, 0.5184, 0.9441], ["Sr", 0.6655, 0.1364, 0.7627], ["O", 0.0158, 0.5369, 0.5715], ["O", 0.3394, 0.8038, 0.7375], ["O", 0.7774, 0.2649, 0.4107], ["Sr", 0.9229, 0.321, 0.8519], ["O", 0.4994, 0.5358, 0.4267], ["O", 0.7064, 0.5465, 0.5531], ["O", 0.3469, 0.0278, 0.6483], ["O", 0.1255, 0.8273, 0.8857], ["O", 0.6279, 0.0343, 0.587], ["Sr", 0.8719, 0.7016, 0.5622], ["O", 0.4854, 0.6132, 0.8821], ["Sr", 0.4456, 0.4746, 0.9314], ["Sr", 0.8026, 0.8419, 0.7716], ["Sr", 0.7311, 0.779, 0.938], ["O", 0.8323, 0.2727, 0.7367], ["Sr", 0.5436, 0.9652, 0.526], ["O", 0.6194, 0.1271, 0.3806], ["Sr", 0.8505, 0.4388, 0.6054], ["O", 0.6609, 0.1817, 0.8857], ["Sr", 0.0058, 0.2622, 0.4132], ["O", 0.755, 0.4466, 0.837], ["O", 0.4596, 0.9838, 0.4087], ["O", 0.0188, 0.0244, 0.416], ["O", 0.782, 0.6724, 0.6256], ["O", 0.3621, 0.3028, 0.8857], ["O", 0.7021, 0.03, 0.4812], ["O", 0.3224, 0.5446, 0.7929], ["Sr", 0.4886, 0.7661, 0.4256], ["Sr", 0.3567, 0.8032, 0.9021], ["O", 0.0134, 0.7647, 0.7946], ["O", 0.4982, 0.2468, 0.7916], ["Sr", 0.1471, 0.8991, 0.7539], ["O", 0.6355, 0.3539, 0.6164], ["O", 0.273, 0.9961, 0.9536], ["O", 0.1724, 0.7847, 0.6588], ["O", 0.6304, 0.1287, 0.9864], ["Sr", 0.8119, 0.4709, 0.771], ["Sr", 0.9972, 0.6814, 0.8565], ["Sr", 0.6744, 0.6548, 0.7051], ["O", 0.8418, 0.2803, 0.5499], ["Sr", 0.2411, 0.4772, 0.5673], ["O", 0.8706, 0.8676, 0.3869], ["O", 0.9269, 0.6975, 0.492], ["O", 0.9551, 0.4871, 0.4109], ["Sr", 0.3938, 0.0614, 0.8149], ["O", 0.7104, 0.7163, 0.4112], ["O", 0.0968, 0.6519, 0.3819], ["Sr", 0.1299, 0.0036, 0.6564], ["O", 0.6645, 0.363, 0.4814], ["O", 0.0423, 0.2969, 0.4774], ["Sr", 0.239, 0.4275, 0.8418], ["Sr", 0.6851, 0.9878, 0.8508], ["Sr", 0.4582, 0.7322, 0.7861], ["O", 0.6704, 0.659, 0.7767], ["Sr", 0.9401, 0.4607, 0.5152], ["O", 0.7954, 0.9836, 0.9603], ["Sr", 0.4681, 0.1199, 0.9172], ["Sr", 0.833, 0.2044, 0.4885], ["Sr", 0.3144, 0.7398, 0.5226], ["O", 0.624, 0.622, 0.9875], ["O", 0.9478, 0.751, 0.962], ["O", 0.8897, 0.5581, 0.7112], ["Sr", 0.8065, 0.2025, 0.9339], ["O", 0.3783, 0.2858, 0.5655], ["O", 0.5323, 0.4859, 0.7029], ["O", 0.4923, 0.7872, 0.9577], ["Sr", 0.2638, 0.1297, 0.5379], ["O", 0.9961, 0.1345, 0.8959], ["O", 0.2546, 0.7882, 0.4163], ["Sr", 0.4825, 0.1711, 0.6204], ["O", 0.8534, 0.056, 0.8036], ["O", 0.51, 0.7648, 0.6579], ["O", 0.2066, 0.4711, 0.7134], ["Sr", 0.1067, 0.6236, 0.4517], ["O", 0.2582, 0.4973, 0.4187], ["O", 0.983, 0.3059, 0.9654], ["O", 0.3303, 0.9345, 0.5522], ["O", 0.7754, 0.4709, 0.9574], ["O", 0.0573, 0.0577, 0.7163], ["O", 0.7851, 0.856, 0.7047], ["Sr", 0.006, 0.3767, 0.697], ["Sr", 0.6954, 0.8797, 0.6371], ["Sr", 0.2518, 0.0144, 0.433], ["O", 0.9122, 0.9615, 0.6333], ["Sr", 0.5663, 0.5636, 0.5027], ["O", 0.2214, 0.2121, 0.4087], ["Sr", 0.6647, 0.64, 0.846], ["Sr", 0.561, 0.1712, 0.4475], ["Sr", 0.042, 0.9433, 0.935], ["Sr", 0.9502, 0.7375, 0.6677], ["Sr", 0.6188, 0.3234, 0.5509]]}, "definitions": "The barrier for holes is the channel's valence edge less the insulator's, and that for electrons is the insulator's conduction edge less the channel's. By our own rule, the glass's valence edge passes over one filled level for every 20 anions, which in oxides usually puts it 0.2 to 0.7 eV under the highest, and with nitrogen can put it further. Its conduction edge passes over up to as many empty levels that are spread over fewer than ten atoms.", "run_times": ["r²SCAN and HSE06 on the channel's crystal in our DFT code (8 atoms): 26 s on 16 vCPUs (Intel Xeon).", "melt, quench and vibrations of the glass with PET-MAD, 6 runs (100 atoms): 852 to 1,405 s each on 4 vCPUs (AMD EPYC, Intel Xeon).", "r²SCAN relaxation of the glass in our DFT code, 6 runs (100 atoms): 129 to 1,080 s each on 16 vCPUs (AMD EPYC, Intel Xeon).", "levels of the glass in our DFT code, once with HSE06 and twice with dielectric-dependent PBE0, 6 runs (100 atoms): 289 to 394 s each on 16 vCPUs (AMD EPYC, Intel Xeon).", "melt and quench of the insulator on the channel with PET-MAD, 10 runs (214 atoms): 529 to 1,007 s each on 16 vCPUs (Intel Xeon).", "r²SCAN relaxation of the stack in our DFT code, 10 runs (214 atoms): 139 to 491 s each on 16 vCPUs (AMD EPYC, Intel Xeon)."]}